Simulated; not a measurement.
{"formula": "BaCuSb", "space_group": "P6_3/mmc", "property": "vacancy", "of": {"defect": "Cu vacancy", "charge": 0}, "method": {"name": "r²SCAN+rVV10 supercell, relaxed in a fixed cell", "program": "dft", "known_error": "In 25 pure metals the vacancy's energy was 0.3 eV from the measured one on average and up to 1.1 eV off; no alloy or metallic compound was checked, and of magnetic compounds only two oxides, whose O vacancies were 0.3 and 0.9 eV too high."}, "notes": ["It is in a supercell of 54 atoms that repeats every 9.5 Å.", "In the compound the chemical potential of Cu is at most its element's, and wherever it is lower, the vacancy costs less by as much.", "The values leave out spin–orbit coupling."], "caution": "Some of these results are doubtful; see the notes after them.", "structure": {"cell": {"a": 4.572, "c": 9.517}, "sites": [["Ba", "2a", 0, 0, 0], ["Cu", "2c", "1/3", "2/3", 0.25], ["Sb", "2d", "1/3", "2/3", 0.75]], "relaxed_in": "r²SCAN+rVV10", "starting_structure": "a calculated one from the Materials Project"}, "values": {"formation_energy_with_its_atom_put_in_its_element_eV": 0.23, "the_same_with_no_atom_moved_eV": 0.33, "element_as": "fcc Cu (space group Fm-3m)", "change_of_net_moment_muB": 0.0}, "ground_state": {"method": "r²SCAN+rVV10", "program": "dft", "energy_above_hull_meV_per_atom": 0, "magnetic_order": "none"}, "notes_on_the_results": {"notes": ["The energy with no atom moved is rough, since it adds the gain by relaxing as found on the relaxation's coarser k-points.", "Relaxing moves the nearest atoms: 3 Sb by 0.07 Å outwards.", "The final run's finer k-points raised the vacancy's energy by 0.12 eV, which is included. A learned potential (PET-OMat) gave DFT its first guess, and found no other low minimum by pushing the atoms around this vacancy.", "The remaining notes are on the crystal's structure and ground state.", "The ground state's bands, in r²SCAN+rVV10, touch or overlap only slightly, and that functional can close a real gap."]}, "run_times": {"this_property": ["The learned potential PET-OMat, relaxations of a supercell with a vacancy (53 atoms, 1 defect position): 22 s on 16 vCPUs (AMD EPYC).", "r²SCAN+rVV10 relaxation in a fixed cell, 2 runs (12 k-points, 4 steps): 34 s (53 atoms) and 42 s (54 atoms) on 16 vCPUs.", "r²SCAN+rVV10 single point, 4 runs (53 atoms): from 39 s (12 k-points, spin-polarised) to 4.2 min (150 k-points) on 16 vCPUs, summing to 6.5 min.", "r²SCAN+rVV10 single point, 2 runs (6 atoms): 7 s (108 k-points) and 19 s (1,350 k-points) on 4 vCPUs (AMD EPYC).", "Together these used 2.2 vCPU-hours.", "Its runs, timed or not, include those on the perfect crystal, but not any shared ones behind its element's energy."]}}